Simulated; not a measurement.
{"formula": "NbMnAu2", "space_group": "P4/mmm", "property": "magnetic moments under pressure", "method": {"name": "r²SCAN, from cells of slightly less and more volume with the shape and atoms relaxed, at 0 K", "program": "dft", "known_error": "In our tests of r²SCAN on three strongly magnetic metals, the net moment's fall with pressure was within 12% of the measured one in two of them, but three times too small in YFe₂, and in 29 crystals whose d ln m/d ln V was 1 or more, another meta-GGA found no magnetic order in half, and typically differed by a factor of two in the rest."}, "notes": ["The values leave out spin–orbit coupling.", "The remaining notes are on the crystal's structure and ground state.", "r²SCAN can give a metal moments that are too large, or that the real one lacks, and can choose the wrong order."], "values": {"log_moment_slope_with_log_volume": 0.45, "hydrostatic_bulk_modulus_GPa": 150}, "structure": {"cell": {"a": 2.894, "c": 8.035}, "sites": [["Nb", "1a", 0, 0, 0], ["Mn", "1b", 0, 0, 0.5], ["Au", "2h", 0.5, 0.5, 0.2599]], "relaxed_in": "r²SCAN", "starting_structure": "a calculated one from the Alexandria database"}, "ground_state": {"method": "r²SCAN", "program": "dft", "energy_above_hull_meV_per_atom": 67, "magnetic_order": "antiferromagnetic"}, "notes_on_the_results": {"notes": ["With 2% less and more volume (steps of 0.02 in ln V), and the shape and atoms relaxed, in the same magnetic order, the pressure changes by +3.16 and −2.86 GPa, which is a bulk modulus of 150 GPa. Each 1% of volume changes a by 0.38% and c by 0.23%.", "The integral of the spin density's size, which is 1.13 μB per atom, changes by −0.92% when squeezed and by +0.88% when stretched, so d ln m/d ln V is 0.45."]}, "run_times": {"this_property": ["r²SCAN relaxation in a fixed cell, 7 runs (8 atoms, 675 k-points, spin-polarised): from 14 s (1 step) to 28 s (3 steps) on 16 vCPUs (Intel Xeon), summing to 2.4 min."]}}